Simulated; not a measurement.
{"formula": "C6H10CdCl4N2", "space_group": "P2_1/c", "property": "electric field gradients and quadrupole couplings", "method": {"name": "r²SCAN+rVV10", "program": "dft", "known_error": "In our tests on 74 crystals, 83 quadrupole couplings of various elements lay typically 10% from the measured ones, and within 25% four times in five, though small ones can be far off."}, "notes": ["The gradients are for atoms at rest. Vzz is the tensor's principal value of largest size. A coupling is the size of eQVzz/h, for the isotope's tabulated quadrupole moment Q (Stone, IAEA, INDC(NDS)-0833, 2021). A site's number counts its element's sites in the structure's order.", "Our tests had no ²H, and no ¹⁴N in a molecule. Where water or a CH₃, NH₃ or NH₄ group turns, a measured coupling is an average, and can be far smaller.", "The remaining notes are on the crystal's structure and ground state.", "The gap in r²SCAN+rVV10 is typically 20 to 30% too narrow, by our tests."], "structure": {"cell": {"a": 10.398, "b": 7.354, "c": 7.246, "beta": 94.05}, "sites": [["N", "4e", 0.2376, 0.0348, 0.5696], ["H", "4e", 0.177, 0.552, 0.9916], ["H", "4e", 0.2102, 0.1682, 0.5386], ["H", "4e", 0.2235, 0.0182, 0.7095], ["H", "4e", 0.3356, 0.6892, 0.8257], ["H", "4e", 0.4327, 0.2156, 0.7382], ["Cd", "2a", 0, 0, 0], ["C", "4e", 0.3731, 0.0134, 0.5354], ["C", "4e", 0.4081, 0.6079, 0.9016], ["C", "4e", 0.4629, 0.1216, 0.6346], ["Cl", "4e", 0.0356, 0.6979, 0.8066], ["Cl", "4e", 0.2436, 0.0457, 1.0045]], "relaxed_in": "r²SCAN+rVV10", "starting_structure": "a measured one from the Crystallography Open Database"}, "values": {"sites": {"N": {"Vzz_1e21_V_per_m2": 2.45, "asymmetry": 0.05, "isotope": "14N", "quadrupole_coupling_size_MHz": 1.21, "highest_NQR_line_MHz": 0.924}, "H1": {"Vzz_1e21_V_per_m2": 2.68, "asymmetry": 0.05, "isotope": "2H", "quadrupole_coupling_size_MHz": 0.185, "highest_NQR_line_MHz": 0.141}, "H2": {"Vzz_1e21_V_per_m2": 2.6, "asymmetry": 0.02, "isotope": "2H", "quadrupole_coupling_size_MHz": 0.18, "highest_NQR_line_MHz": 0.136}, "H3": {"Vzz_1e21_V_per_m2": 2.58, "asymmetry": 0.04, "isotope": "2H", "quadrupole_coupling_size_MHz": 0.178, "highest_NQR_line_MHz": 0.135}, "H4": {"Vzz_1e21_V_per_m2": 2.86, "asymmetry": 0.09, "isotope": "2H", "quadrupole_coupling_size_MHz": 0.198, "highest_NQR_line_MHz": 0.153}, "H5": {"Vzz_1e21_V_per_m2": 2.85, "asymmetry": 0.08, "isotope": "2H", "quadrupole_coupling_size_MHz": 0.197, "highest_NQR_line_MHz": 0.152}, "Cd": {"Vzz_1e21_V_per_m2": -6.78, "asymmetry": 0.17}, "C1": {"Vzz_1e21_V_per_m2": -3.1, "asymmetry": 0.54}, "C2": {"Vzz_1e21_V_per_m2": 2.86, "asymmetry": 0.17}, "C3": {"Vzz_1e21_V_per_m2": 2.78, "asymmetry": 0.17}, "Cl1": {"Vzz_1e21_V_per_m2": 8.71, "asymmetry": 0.47, "Vzz_axis": "at 88° to the line to its nearest atom, an H", "isotope": "35Cl", "quadrupole_coupling_size_MHz": 17.2, "highest_NQR_line_MHz": 8.91}, "Cl2": {"Vzz_1e21_V_per_m2": 5.66, "asymmetry": 0.35, "Vzz_axis": "at 90° to the line to its nearest atom, an H", "isotope": "35Cl", "quadrupole_coupling_size_MHz": 11.2, "highest_NQR_line_MHz": 5.7}}}, "ground_state": {"method": "r²SCAN+rVV10", "program": "dft", "energy_above_hull_meV_per_atom": 124, "magnetic_order": "none"}, "notes_on_the_results": {"notes": ["By Löwdin's projections, Cl1's p orbital along the axis of Vzz holds 1.84 electrons, and the two across it 1.94 each on average; Cl2's p orbital along the axis of Vzz holds 1.85 electrons, and the two across it 1.91 each on average. These counts move charge from anions to cations, so they compare only between sites with like neighbours, and to about 0.03 electron. In our tests an imbalance of under 0.2 electron followed the gradient poorly."]}, "run_times": {"this_property": ["r²SCAN+rVV10 single point with electric field gradients (46 atoms, 72 k-points): 17 s on 16 vCPUs (Intel Xeon).", "r²SCAN+rVV10 single point (46 atoms, 72 k-points): 21 s on 16 vCPUs (AMD EPYC).", "Together these used 10 vCPU-minutes."]}}